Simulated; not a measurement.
{"formula": "Mn2FeAl", "space_group": "Pmmm", "property": "Bader charges", "method": {"name": "r²SCAN, with Bader's analysis of the density", "program": "our DFT code", "known_error": "In our tests on over 100 crystals, our DFT code's and VASP's mean charges of an element differed by 0.01 e in the median, and by about 0.3 e at most, in perchlorates, where our DFT code's match a calculation with all the electrons."}, "notes": ["A Bader charge is not an oxidation state: in a salt it's usually smaller, and in an alloy it also counts how the atoms share the space.", "Our own script averages the atoms' charges, and gives any maximum of the density on a bond between two like atoms of a non-metal or metalloid to those atoms.", "Electrons between the atoms, as in an electride, count as an atom's unless the density has a maximum there.", "The remaining notes are on the crystal's structure and ground state.", "r²SCAN puts the magnetic metals Cr, Fe and Co too low in energy beside many of their compounds, so one that has been made can seem unstable, most of all where that element is among its competing phases.", "r²SCAN can give a metal moments that are too large, or that the real one lacks, and can choose the wrong order.", "r²SCAN's large moments on Mn made several metals' volumes over 5% too large in our tests."], "caution": "The crystal's structure or ground state is in some doubt; see the notes after the results.", "values": {"mean_charges_e": {"Mn": -0.13, "Fe": -0.58, "Al": 0.84}, "mean_basin_volumes_Å3": {"Mn": 13.9, "Fe": 14.9, "Al": 10.3}}, "structure": {"cell": {"a": 3.786, "b": 3.852, "c": 3.643}, "sites": [["Mn", "1a", 0, 0, 0], ["Mn", "1f", 0.5, 0.5, 0], ["Fe", "1d", 0.5, 0, 0.5], ["Al", "1g", 0, 0.5, 0.5]], "relaxed_in": "r²SCAN", "starting_structure": "a calculated one from the Alexandria database"}, "ground_state": {"method": "r²SCAN", "program": "our DFT code", "energy_above_hull_meV_per_atom": 29, "magnetic_order": "antiferromagnetic"}, "notes_on_the_results": {"notes": ["The remaining notes are on the crystal's structure and ground state.", "The crystal's relaxation moved far from the starting structure.", "The crystal's structure is within 0.1 Å of space group P4/mmm.", "In its magnetic order, a distortion shifts atoms by up to 0.07 Å, which is averaged out in the structure that is given."]}, "run_times": {"this_property": ["Our DFT code, r²SCAN single point with Bader charges (8 atoms, 880 k-points, spin-polarised): 33 s on 16 vCPUs (AMD EPYC)."]}}